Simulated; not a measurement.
{"formula": "GdNiSb", "space_group": "F-43m", "property": "magnetic ordering temperature, exchange couplings and magnons", "method": {"name": "r²SCAN fit to collinear orders' energies, with a classical Monte Carlo", "program": "The DFT code and UppASD 6.0.2", "known_error": "Our tests had too few crystals with such spins to give its error."}, "notes": ["The couplings are from the energies of collinear orders, with the relaxed crystal held. 14 runs were made, in cells of up to 12 atoms. The k-meshes have 75 to 196 points.", "The magnons are from linear spin-wave theory without anisotropy.", "The Curie–Weiss temperature is much rougher than an ordering temperature, and can have the wrong sign where couplings compete.", "A coupling's neighbours are the number of such pairs that an atom of its first site has, on average.", "With the same couplings, quantum spins S would have mean-field and Curie–Weiss temperatures (S + 1)/S times as large as these classical ones.", "The model leaves out the spins' dipolar energy, which matters where they order at a few kelvin.", "The values leave out spin–orbit coupling.", "The remaining notes are on the crystal's structure and ground state.", "r²SCAN can choose the wrong magnetic order, or give one to a crystal that really has none."], "caution": "The crystal's structure or ground state is in some doubt; see the notes after the results.", "structure": {"cell": {"a": 6.374}, "sites": [["Gd", "4a", 0, 0, 0], ["Ni", "4c", 0.25, 0.25, 0.25], ["Sb", "4b", 0.5, 0.5, 0.5]], "relaxed_in": "r²SCAN", "starting_structure": "a calculated one from the Materials Project"}, "values": {"neel_temperature_K": 16, "mean_field_temperature_K": 21, "curie_weiss_temperature_K": -14, "model_keeps_the_order": true, "magnon_bandwidth_meV": 1.6, "fastest_magnon_speed_km_per_s": 0.81, "mean_spins_with_what_they_induce_μB": {"Gd": 7.0}, "chief_couplings": [{"pair": "Gd–Gd", "distance_Å": 4.51, "neighbours": 12, "spins": "half opposed", "J_meV": 0.1}, {"pair": "Gd–Gd", "distance_Å": 6.37, "neighbours": 6, "spins": "opposed", "J_meV": -0.86}, {"pair": "Gd–Gd", "distance_Å": 7.81, "neighbours": 24, "spins": "half opposed", "J_meV": 0.01}, {"pair": "Gd–Gd", "distance_Å": 9.01, "neighbours": 12, "spins": "parallel", "J_meV": 0.02}]}, "ground_state": {"method": "r²SCAN", "program": "dft", "energy_above_hull_meV_per_atom": 0, "magnetic_order": "antiferromagnetic"}, "notes_on_the_results": {"notes": ["They are fitted to E = −Σ J e·e over pairs of unit vectors, so a positive J favours parallel spins. There are 4 couplings, out to 9.0 Å, which take in those of longer bonds. The fit misses the energies by 0.04 meV per spin, where those energies span 5.4 meV per spin.", "All of one atom's couplings add up to: Gd +5.39 meV. In such a sum each counts as positive where it favours this order. In the model, parallel spins lie 4.4 meV per spin above this order, with the structure held.", "In the model this order is stable against every small turn, so no spiral, canting or other order lies lower.", "The remaining notes are on the crystal's structure and ground state.", "Learned potentials relaxed some other structures of this formula and put them higher, and DFT didn't calculate them, so one may still be lower.", "Without spin–orbit coupling, a narrow gap in r²SCAN of a compound of Sb, Te, Hg or Tl can be too wide as well as too narrow."]}, "run_times": {"this_property": ["r²SCAN single point, 14 runs (spin-polarised): from 23 s (6 atoms, 150 k-points) to 78 s (12 atoms, 80 k-points) on 4 vCPUs (AMD EPYC), summing to 10 min.", "UppASD, classical Heisenberg Monte Carlo temperature scan with the model's ground state and spin waves (2 spins and 54 couplings per cell, supercells of some thousands of spins): 28 s on 16 vCPUs (AMD EPYC).", "Together these used 49 vCPU-minutes."]}}